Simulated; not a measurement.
{"formula": "AgScSe2", "space_group": "P-3m1", "property": "band gap under pressure", "method": {"name": "r²SCAN, from cells of slightly less and more volume with the shape and atoms relaxed, at 0 K", "program": "dft", "known_error": "In our tests of r²SCAN on nine mostly stiff crystals without moments, the gap's dE/d ln V was on average 1.0 eV from the measured one and its dE/dP 7 meV per GPa, though a soft crystal's error per GPa can be many times that."}, "notes": ["The remaining notes are on the crystal's structure and ground state.", "r²SCAN puts Cu's and Ag's filled d levels too high, so such a compound's gap is typically 0.6 to 1.1 eV too narrow, and can close."], "structure": {"cell": {"a": 3.896, "c": 6.626}, "sites": [["Ag", "1a", 0, 0, 0], ["Sc", "1b", 0, 0, 0.5], ["Se", "2d", "1/3", "2/3", 0.2683]], "relaxed_in": "r²SCAN", "starting_structure": "a calculated one from the Materials Project"}, "values": {"gap_slope_with_pressure_meV_per_GPa": -49.1, "gap_slope_with_log_volume_eV": 3.37, "least_direct_gap_slope_with_log_volume_eV": 3.2, "hydrostatic_bulk_modulus_GPa": 68.6}, "ground_state": {"method": "r²SCAN", "program": "dft", "energy_above_hull_meV_per_atom": 0, "band_gap_eV": 0.98, "magnetic_order": "none"}, "notes_on_the_results": {"notes": ["With 2% less and more volume (steps of 0.02 in ln V), and the shape and atoms relaxed, the pressure changes by +1.44 and −1.31 GPa, which is a bulk modulus of 68.6 GPa. Each 1% of volume changes a by 0.32% and c by 0.36%.", "The r²SCAN gap changes by −69 meV when squeezed and by +66 meV when stretched, so dE/d ln V is 3.37 eV and dE/dP is −49.1 meV per GPa.", "The least direct gap changes by −65 meV when squeezed and by +63 meV when stretched, so its dE/d ln V is 3.20 eV and its dE/dP is −46.6 meV per GPa."]}, "run_times": {"this_property": ["r²SCAN relaxation in a fixed cell, 5 runs (4 atoms, 450 k-points): from 11 s (1 step) to 32 s (3 steps) on 4 vCPUs (Intel Xeon), summing to 1.9 min.", "r²SCAN single point with band energies, 3 runs (4 atoms, 144 k-points, bands at 52 k-points): 6 s each on 4 vCPUs (Intel Xeon), summing to 18 s.", "Together these used 8.7 vCPU-minutes."]}}